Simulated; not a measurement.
{"formula": "MnSn2", "space_group": "I4/mcm", "property": "relaxed structure and ground state", "method": {"name": "SCAN", "program": "VASP 6.6.1", "in_general": "The crystal is relaxed with density functional theory in VASP, a plane-wave PAW code, using SCAN, a meta-GGA functional, with spin. DFT starts from a learned potential's guess (PET-MAD or PET-OMat) where that lies near the starting structure, and from the starting structure too where the guess goes far. A few collinear magnetic orders are tried wherever a moment survives, and the relaxation keeps the starting symmetry unless such an order lowers it. All this is at 0 K, for perfectly ordered crystals, without zero-point energy, spin–orbit coupling, a Hubbard U or long-range dispersion forces. VASP gives the energies, forces and stresses, and our own optimiser moves the atoms and the cell, with the stress corrected for the finite cutoff."}, "caution": "Some of these results are doubtful; see the notes after them.", "values": {"volume_Å3_per_atom": 20.79, "density_g_per_cm3": 7.78, "formation_energy_eV_per_atom": 0.013, "band_gap_eV": 0.0, "magnetic_order": "antiferromagnetic", "net_spin_moment_μB_per_formula_unit": 0.0, "largest_atomic_spin_moment_μB": 3.54}, "structure": {"cell": {"a": 6.713, "c": 5.536}, "sites": [["Mn", "4a", 0, 0, 0.25], ["Sn", "8h", 0.1663, 0.6663, 0]], "relaxed_in": "SCAN", "starting_structure": "a measured one from the Crystallography Open Database", "before_relaxation": {"space_group": "I4/mcm", "cell": {"a": 6.644, "c": 5.421}, "sites": [["Mn", "4a", 0, 0, 0.25], ["Sn", "8h", 0.1614, 0.6614, 0]]}}, "measured": ["Measured at 157 K: a = 6.644 Å and c = 5.421 Å (Dong and DiSalvo, Acta Crystallographica E, 2005; COD 2207460). The relaxed volume is 4.2% larger. In the measured cell, the relaxed fractional coordinates put every atom within 0.05 Å of its measured place."], "notes_on_the_results": {"notes": ["Relaxed MnSn₂: space group I4/mcm, 6 atoms in the primitive cell, 20.79 Å³ per atom, 7.78 g/cm³", "Neighbours: Mn has 2 Mn at 2.77 Å and 8 Sn at 2.86 Å. Sn has 4 Mn at 2.86 Å and 11 Sn at 3.16 to 3.56 Å.", "Formation energy: 0.013 eV per atom, from antiferromagnetic δ-Mn (space group Im-3m, not its usual form) and grey Sn (space group Fd-3m).", "Magnetism: antiferromagnetic, with no net moment. Spins are opposed in half of the Mn–Mn pairs at 2.77 Å. The moments within atomic spheres, whose radii are about 0.4 of each atom's shortest bond and so grow with it, are Mn ±3.54 μB.", "This is the lowest state found from 11 collinear starts. On the structure relaxed from parallel spins, rougher runs with fewer k-points give the states these energies in meV per Mn, by the share of Mn–Mn pairs that are opposed: this order (half at 2.69 Å and all at 4.66 Å), −87; none at 2.69 Å and half at 4.66 Å, −70; all at 2.69 Å and all at 4.66 Å, −28; half at 2.69 Å and half at 4.66 Å, −23; parallel, 0. The list leaves out further states, from −1.5 up.", "This order shifts atoms by up to 0.01 Å, which is averaged out in the structure above.", "Band gap (SCAN): none, so it is a metal. The density of states at the Fermi level, averaged over about 0.1 eV, is 0.43 per eV per atom."]}, "run_times": {"this_calculation": ["VASP, SCAN single point, 7 runs (light settings): from 9.2 min (6 atoms, 192 k-points, spin-polarised) to 3.0 h (12 atoms, 96 k-points, spin-polarised) on 4 vCPUs, summing to 8.5 h.", "VASP, SCAN single point, 10 runs (spin-polarised): from 12 min (6 atoms, 8×8×8 k-mesh) to 5.7 h (24 atoms, 64 k-points, light settings) on 16 vCPUs, summing to 15 h.", "The learned potential PET-OMat, finite-difference Hessian to precondition DFT's relaxation, 7 runs: from 9 s (6 atoms) to 12 s (12 atoms) on 4 vCPUs (AMD EPYC), summing to 75 s.", "VASP, SCAN relaxation, 5 runs (spin-polarised): from 19 min (6 atoms, 192 k-points, 6 steps) to 3.2 h (12 atoms, 108 k-points, 5 steps) on 16 vCPUs, summing to 5.9 h.", "VASP, SCAN relaxation, 2 runs (spin-polarised): 80 min (24 atoms, 75 k-points, 5 steps) and 4.9 h (12 atoms, 256 k-points, 3 steps) on 32 vCPUs (AMD EPYC).", "VASP, SCAN single point, with its SCF unconverged, 4 runs (6 atoms, spin-polarised, light settings): from 2.9 h (192 k-points) to 3.2 h (256 k-points) on 4 vCPUs, summing to 12 h.", "VASP, SCAN single point, with its SCF unconverged, 2 runs (6 atoms, 360 k-points, spin-polarised): 96 min to 1.7 h each on 16 vCPUs (Intel Xeon).", "VASP, check of an input that wasn't run, unfinished, 2 runs: 2 s each on 4 vCPUs (AMD EPYC).", "VASP, check of an input that wasn't run, unfinished: 2 s on 16 vCPUs (AMD EPYC).", "VASP, SCAN single point with band energies (24 atoms, 128 k-points, bands at 45 k-points, spin-polarised): 82 min on 32 vCPUs (AMD EPYC).", "Together these used 719 vCPU-hours."]}}